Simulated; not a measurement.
{"formula": "LiV4S8", "space_group": "C2/m", "property": "band gap", "method": {"name": "HSE06, without phonons or spin–orbit coupling", "program": "dft", "known_error": "In our tests on 44 magnetic insulators of 3d metals, HSE06 missed the measured gap, mostly an edge of absorption, by 0.7 eV on average, and was usually too wide."}, "notes": ["The least direct gap is taken within one spin.", "HSE06's band edges were sought on its k-mesh, at points where the ground state's bands lie at or near their edges, and where its own levels pointed to a narrower gap. So a place that symmetry doesn't fix is usually taken from those bands, and is only rough.", "HSE06 can open a false gap in a magnetic chalcogenide, pnictide or intermetallic compound of V, Cr, Fe, Co or Ni that is really a metal, or make a real gap far too wide: in one of our tests three times the measured one.", "Coordinates of k are in the reciprocal axes of the conventional cell.", "The remaining notes are on the crystal's structure and ground state.", "r²SCAN can give a metal moments that are too large, or that the real one lacks, and can choose the wrong order."], "caution": "The crystal's structure or ground state is in some doubt; see the notes after the results.", "values": {"band_gap_eV": 0.38, "gap_type": "between opposite spins", "valence_top_at": "Γ", "conduction_bottom_at": "near k = (0.72, 0, −0.28)", "least_direct_gap_eV": 0.47, "least_direct_gap_at": "near k = (0.63, 0, −0.23)"}, "structure": {"cell": {"a": 11.564, "b": 6.679, "c": 8.281, "beta": 132.22}, "sites": [["Li", "2a", 0, 0, 0], ["V", "4h", 0, 0.2739, 0.5], ["V", "4i", 0.2633, 0, 0.4904], ["S", "4i", 0.0112, 0, 0.7045], ["S", "4i", 0.4637, 0, 0.2552], ["S", "8j", 0.2244, 0.2541, 0.2723]], "relaxed_in": "r²SCAN", "starting_structure": "a calculated one from the Alexandria database"}, "ground_state": {"method": "r²SCAN", "program": "dft", "energy_above_hull_meV_per_atom": 4, "band_gap_eV": 0.0, "magnetic_order": "ferromagnetic", "kind_of_order_is_decided_in_this_method": false}, "notes_on_the_results": {"notes": ["The valence top is in the minority spin, and the conduction bottom in the other.", "The remaining notes are on the crystal's structure and ground state.", "The magnetic order is undecided, since the lowest states are too close to rank with confidence.", "The ground state's bands, in r²SCAN, touch or overlap only slightly, and that functional can close a real gap."]}, "run_times": {"this_property": ["HSE06 single point with band energies, 4 runs (13 atoms, 4×4×4 k-mesh, spin-polarised): from 77 s (bands at 6 k-points) to 2.3 min (bands at 10 k-points) on 16 vCPUs (Intel Xeon), summing to 6.5 min.", "PBEsol+U single point, 6 runs (13 atoms, 16 k-points, spin-polarised): 9 to 24 s each on 4 vCPUs (Intel Xeon), summing to 89 s.", "PBEsol+U search for the lowest filling of the orbitals (13 atoms, 16 k-points, spin-polarised, light settings): 53 s on 4 vCPUs (Intel Xeon).", "Together these used 1.9 vCPU-hours."]}}